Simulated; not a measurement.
{"formula": "Li2In2SiS6", "space_group": "Cc", "property": "the gap's shift by zero-point motion and by warming, and its slope", "method": {"name": "the gap with temperature, starting from the crystal as relaxed in r²SCAN", "program": "VASP 6.6.1; our DFT code; the learned potential PET-OMAD; the learned potential PET-MAD", "settings": {"functional": "r2SCAN"}, "run_in": "r²SCAN", "by_quantity": ["band gap: r²SCAN's gap plus its shift to 300 K, by r²SCAN's harmonic phonons, and in part a learned potential's expansion of a structure that it relaxed and DFT didn't", "slope of the gap with temperature, zero-point shift of the gap: r²SCAN's harmonic phonons, and in part a learned potential's expansion of a structure that it relaxed and DFT didn't"], "in_general": "Second-order perturbation theory (Allen, Heine and Cardona, non-adiabatic) shifts the ground state's band edges by PBEsol's or r²SCAN's harmonic phonons, corrected for long polar waves. Thermal expansion comes from a learned potential, which relaxes the crystal itself, and its effect from the ground state's method. Anharmonicity, spin–orbit coupling and excitons are omitted. PBE's zero-point shifts mostly lie within 25% of measured ones (Miglio and others, 2020), and slopes are usually too gentle. A run that names no functional takes r²SCAN where the tool allows that for the crystal, and otherwise PBEsol. In our tests on 15 crystals, r²SCAN's zero-point shifts were 40% over measured ones at the median. PBEsol's shifts are ABINIT's or Quantum ESPRESSO 7.5's, with our own pseudopotentials. r²SCAN's are VASP's, from displaced supercells. Our scripts join the sums and work out α, the expansion, supercells' force constants and, outside ABINIT, the longest waves."}, "caution": "Some of these results are doubtful; see the notes after them.", "values": {"zero-point_shift_of_the_gap_with_r²SCAN's_phonons_in_meV": -201, "shift_of_the_gap_at_300_K_from_the_static_crystal's_with_r²SCAN's_phonons_in_meV": -368, "change_of_the_gap_with_temperature_near_300_K_with_r²SCAN's_phonons_in_meV/K": -0.844, "change_of_the_gap_with_temperature_near_300_K_at_a_fixed_lattice_with_r²SCAN's_phonons_in_meV/K": -0.862, "zero-point_shift_of_the_gap_at_a_fixed_lattice_with_r²SCAN's_phonons_in_meV": -203, "shift_of_the_gap_at_300_K_at_a_fixed_lattice_with_r²SCAN's_phonons_in_meV": -377, "band_gap_at_300_K_with_r²SCAN's_phonons_in_eV": 2.28, "Fröhlich_coupling_α_of_the_more_strongly_coupled_carrier_with_r²SCAN's_phonons": 2.3}, "structure": {"cell": {"a": 12.17, "b": 7.077, "c": 12.15, "beta": 110.04}, "sites": [["Li", "4a", 0, 0.101, 0], ["Li", "4a", 0.2082, 0.2937, 0.6599], ["In", "4a", 0.0218, 0.4022, 0.3093], ["In", "4a", 0.344, 0.0694, 0.0046], ["Si", "4a", 0.2741, 0.2322, 0.2483], ["S", "4a", 0.0159, 0.2545, 0.4916], ["S", "4a", 0.2007, 0.2563, 0.0638], ["S", "4a", 0.2065, 0.0142, 0.7998], ["S", "4a", 0.2259, 0.4768, 0.3226], ["S", "4a", 0.3953, 0.2293, 0.6189], ["S", "4a", 0.4587, 0.2428, 0.3046]], "relaxed_in": "r²SCAN", "starting_structure": "a measured one from the Crystallography Open Database"}, "notes_on_the_results": {"notes": ["The gap with temperature, by the non-adiabatic theory of Allen, Heine and Cardona in VASP, with r²SCAN's electrons and harmonic phonons in the ground state's own cell. Between the ground state's band edges this calculation has a gap of 2.67 eV.", "At a fixed lattice, zero-point motion moves the valence edge (at Γ) by +114 meV and the conduction edge (at Γ) by −90, and so the gap by −203. At 300 K these are +207, −170 and −377 meV.", "For comparison, the long-range field of polar phonons alone would bind a hole by 79 meV (α = 2.3, with ⟨√m⟩² = 1.2 electron masses), and an electron by 47 meV (α = 1.4, with ⟨√m⟩² = 0.42 electron masses). That is Fröhlich's αħω, with ε∞ = 4.7, ε₀ = 8.9 and a mean polar phonon of 35 meV. The Born charges and ε∞ are by perturbation theory in our DFT code, with r²SCAN.", "The phonons' mean energy is 30 meV. The atoms' root mean square displacements along one axis at 0 and 300 K are, in pm: Li 10.3 and 17.0; Si 4.9 and 9.7; S 5.7 and 11.9; In 4.3 and 11.7.", "The thermal expansion is by the quasi-harmonic approximation to first order, in the learned potential PET-OMAD, on a structure that the potential relaxed and DFT didn't. Put on the ground state's own cell, it changes the volume by +0.93% at 0 K and +2.01% at 300 K, by which temperature it has changed a by +0.88%, b by +0.77% and c by +0.27%. In r²SCAN that moves the gap by +2 and +9 meV, with a slope of +0.018 meV/K near 300 K. A second learned potential, PET-MAD, gives its own expansion, likewise of a structure that it relaxed, by which the gap in r²SCAN moves by 0 and −1 meV, with a slope of −0.006 meV/K. Such potentials' expansions are typically 10 to 20% off measurement, and they often err on which axis expands more.", "In all, the gap lies −201 meV from the static crystal's at 0 K, and −368 meV at 300 K. Near 300 K it changes by −0.844 meV/K: −0.862 by vibrations and +0.018 by expansion. With r²SCAN's static gap of 2.65 eV, that leaves 2.28 eV at 300 K.", "The phonons were calculated in one supercell, of 88 atoms and with one wave vector for its electrons, and interpolated to a mesh of 10×10×6, with a correction for longer polar waves. Halving that mesh moves the shifts at 0 and 300 K by 30 and 7 meV, and the slope by 0.11 meV/K. The sum's broadening, of 20 meV, makes the polar phonons' part of the slope a tenth or two too steep. The interpolation has the atoms' dipoles but not their quadrupoles, which overstates the piezoelectric coupling to sound, and can steepen the gap's fall by a few hundredths of a meV/K."], "on_the_method": {"caveats": ["A second learned potential, PET-MAD, gives its own expansion, likewise of a structure that it relaxed, by which the gap in r²SCAN moves by 0 and −1 meV, with a slope of −0.006 meV/K. Such potentials' expansions are typically 10 to 20% off measurement, and they often err on which axis expands more."]}}, "run_times": {"this_calculation": ["Our DFT code, r²SCAN single point (22 atoms, 32 k-points): 24 s on 4 vCPUs (Intel Xeon).", "Our DFT code, r²SCAN single point, 7 runs (22 atoms, 81 k-points): 9 to 24 s each on 16 vCPUs, summing to 2.0 min.", "Our DFT code, r²SCAN DFPT permittivity and Born charges with their ground state (22 atoms, 32 k-points, further k-points of its own for the field's response): 53 s on 16 vCPUs (AMD EPYC).", "The learned potential PET-OMAD, relaxation, and quasi-harmonic phonons in supercells (22-atom unit cell): 2.6 min on 16 vCPUs (AMD EPYC).", "Our DFT code, r²SCAN single point with band energies, 7 runs (22 atoms, 24 k-points): from 7 s to 21 s (both of those: bands at 34 k-points) on 16 vCPUs, summing to 99 s.", "The learned potential PET-MAD, relaxation, and quasi-harmonic phonons in supercells (22-atom unit cell): 3.3 min on 16 vCPUs (AMD EPYC)."]}}